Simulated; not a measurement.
{"formula": "Li2Ag3PuO6", "space_group": "C2/m", "property": "lattice thermal conductivity", "of": {"temperature_K": 600}, "method": {"name": "the phonons' Boltzmann equation with three-phonon, four-phonon and isotope scattering but none by spins, and wave-like tunnelling between branches, on forces from r²SCAN", "program": "The DFT code, phono3py 4.13 and FourPhonon 1.3, with our own scripts for the force constants", "known_error": "In our tests near 300 K, some in PBEsol, crystals that were too anharmonic for this method or had imaginary modes came out at 0.3 to 4 times the measured value."}, "notes": ["The crystal is taken as perfectly ordered, and any mixing of its elements on one kind of site, as in a solid solution, would usually lower the conductivity, and greatly if their masses differ widely.", "The forces are those of the ferromagnetic state that was calculated, at 0 K. Heat that the spins carry is left out, and so is their scattering of phonons. That scattering would lower the lattice's part, above all where the spins are disordered. In our test at 300 K, MnF₂, MnO and MnTe, and NiO and Fe₂O₃ with a U, came out at 0.7 to 1.4 times their measured conductivities, but Cr₂O₃ at 3.4 times.", "An element's sites are numbered in the order in which the structure lists them.", "Pu is taken as one isotope, and the defects that radioactive decay leaves in a real crystal, which lower its conductivity, are left out.", "Wavevectors q are in the reciprocal axes of the conventional cell.", "The vibrations are calculated without spin–orbit coupling, which can shift them with such heavy atoms.", "We haven't tested the vibrations of any compound of Np, Pu, Am or Cm against measurement.", "The remaining notes are on the crystal's structure and ground state.", "A partly filled 5f shell has several states in r²SCAN, and a calculation can end in one that is up to 0.1 eV per atom above the lowest, with another gap and another ranking of the magnetic orders.", "r²SCAN puts the filled 5f levels of plutonium too high and the empty ones too low, so the real gap may be much wider than r²SCAN's, as it was by 1.5 to 2 eV in our tests of three dioxides.", "With spin–orbit coupling a gap in r²SCAN is usually too narrow, so it needn't be nearer the real one than the gap without.", "r²SCAN can choose the wrong magnetic order, or give one to a crystal that really has none."], "caution": "Some of these results are doubtful; see the notes after them.", "structure": {"cell": {"a": 5.341, "b": 9.221, "c": 6.505, "beta": 106.01}, "sites": [["Li", "4g", 0, 0.1668, 0], ["Ag", "2c", 0, 0, 0.5], ["Ag", "4h", 0, 0.3363, 0.5], ["Pu", "2b", 0, 0.5, 0], ["O", "4i", 0.1243, 0, 0.8287], ["O", "8j", 0.1011, 0.3399, 0.8287]], "relaxed_in": "r²SCAN", "starting_structure": "a calculated one from the Alexandria database"}, "values": {"conductivity_W_per_m_K": null}, "ground_state": {"method": "r²SCAN", "program": "dft", "energy_above_hull_meV_per_atom": 0, "magnetic_order": "ferromagnetic", "kind_of_order_is_decided_in_this_method": false}, "notes_on_the_results": {"notes": ["The conductivity isn't settled, since at 600 K the calculated widths of its phonons are on average 12.4% of their frequencies, and we trust this perturbation theory only up to 8%. Without four-phonon scattering, whose calculated rates are unsure once they are so high, the mean width would be 6.6%. The fitted force constants give no imaginary phonon.", "The solution itself came to 2.56 W/(m K), as a mean over directions. That and the figures below may be far off, and count as no values. In our tests, crystals that were too anharmonic mostly came out at 0.4 to 0.9 times their measured conductivities, but CuI at 4 times. The force constants were fitted to the forces in 118 randomly displaced supercells, with Born charges found by perturbation theory with PBEsol+U, on the crystal as relaxed in that, with a U of 4 eV on Pu.", "By direction, the solution came to 1.39 W/(m K) along a, 1.35 along b and 4.68 along c, and its principal values are 1.35, 1.39 and 4.95. The lowest lies along b.", "The heat capacity is 3.06 MJ/(m³ K). In displacements as large as classical thermal motion's, the cubic forces are 24% of the harmonic ones. The strongest bonds set that figure, which says little of a loosely held atom. Over all the modes, most of which carry little heat, the phonons' widths are on average 12.4% of their frequencies, and would be 6.6% without four-phonon scattering. Four-phonon collisions make 27% of the scattering of those that carry the heat.", "Half of the heat is carried by phonons below 41 cm⁻¹, and nine tenths below 145, in a spectrum that reaches 681. Half is carried by free paths of over 16 nm, in modes that hold 0.60% of the heat capacity. Half is carried by phonons that are faster than 3.2 km/s, and half by those that live longer than 5.6 ps. These medians follow whichever modes still carry the heat, so more scattering can raise them. Those figures are of the mean over directions. In the worst one, half of the heat is carried by modes that hold 0.62% of the heat capacity, and the carriers' velocities have a median component that way of 1.4 km/s, and their lifetimes a median of 4.6 ps. In the best, those are 0.20%, 4.2 km/s and 7.8 ps.", "By frequency, in steps of 50 cm⁻¹ from zero, the shares of the heat are 60, 20, 11, 3, 0 and 1%, with 5% above 300. By branch, counted from the lowest at each wavevector, the first 6 carry 28, 28, 19, 2, 1 and 1%, and the other 30 together 22%.", "These are the 8 modes with the largest shares of the heat on this mesh of 810 wavevectors, each with its number of equivalent wavevectors, its frequency, speed and lifetime, and their joint share: branch 1 at q = (1/9, 1/5, 0), ×4, 17 cm⁻¹, 4.6 km/s, 27 ps, 5.7%; branch 2 at q = (1/9, 0, 0), ×2, 15 cm⁻¹, 5.1 km/s, 36 ps, 5.5%; branch 3 at q = (0, 1/5, 1/9), ×4, 40 cm⁻¹, 6.0 km/s, 12 ps, 4.2%; branch 3 at q = (0, 0, 1/9), ×2, 39 cm⁻¹, 6.5 km/s, 16 ps, 3.1%; branch 2 at q = (1/9, 1/5, −1/9), ×4, 27 cm⁻¹, 4.7 km/s, 13 ps, 2.9%; branch 1 at q = (1/9, 2/5, −1/9), ×4, 31 cm⁻¹, 4.5 km/s, 15 ps, 2.3%; branch 1 at q = (1/9, 2/5, 0), ×4, 23 cm⁻¹, 3.5 km/s, 14 ps, 1.3%; branch 2 at q = (0, 2/5, 1/9), ×4, 39 cm⁻¹, 4.3 km/s, 9.2 ps, 1.3%. The modes nearest Γ also stand for the longer waves that the mesh misses, so their shares, and those of the lowest frequencies, depend on the mesh. The four-phonon rates are sampled at random, so the lifetime and share of a mode that is scattered mostly that way can be far off.", "It would be 56% higher without four-phonon scattering, the same with one isotope of each element, and the same by relaxation times. The rise without four-phonon scattering is more than those collisions' share suggests, partly since it rests on modes with little other scattering, which are sampled coarsely. Tunnelling between modes gives 16% of it, or 0.41 W/(m K), which is left out of the shares of the heat above. Our own correction for the longest sound waves, which phono3py's mesh samples poorly, gives 10% of the conductivity. In grains of 100 nm, whose walls scatter every phonon, it is 2.06 W/(m K), or 80% as much. That includes 0.41 W/(m K) of tunnelling, which was calculated again with the walls' scattering added to the modes' widths. Of the heat in those grains, tunnelling aside, half is carried below 50 cm⁻¹ and nine tenths below 165, and the lowest three branches carry 67%. With tunnelling, the conductivity within such a grain is 1.29 W/(m K) along a, 1.22 along b and 3.50 along c. Tunnelling isn't calculated again for the mean values without four-phonon scattering and with one isotope of each element, but is held at 0.41 W/(m K).", "By the fitted force constants, the lowest optical mode at Γ is 76 cm⁻¹, moving the atoms mostly along a, with 54% of its kinetic energy on Ag (40% on Ag2 and 14% on Ag1) and 34% on Pu; and the lowest mode of the waves that double the cell, at q = (0, 0, 1/2), is 25 cm⁻¹, moving the atoms mostly along b, with 69% of its kinetic energy on Pu and 27% on O (17% on O2). Under 40 cm⁻¹ the fit can be off by tens of cm⁻¹, and can hide a weak instability. A mode can be low because its atoms are heavy, so these shares needn't show which atom is held most loosely.", "At 600 K its phonons are strongly damped. Heat then also shifts their frequencies, which is left out, and can change the value by a third or more.", "A separate calculation of its harmonic spectrum, by frozen waves, found no imaginary mode at its own wavevectors.", "The remaining notes are on the crystal's structure and ground state.", "The ground state's moments on plutonium are the spins alone, without the orbital moments that spin–orbit coupling brings. The real moments on plutonium, and their order, may be quite different, or they may vanish.", "The magnetic order is undecided, since the lowest states are too close to rank with confidence.", "The gap depends on the order: in r²SCAN and on the same k-points, another state, with opposed spins and no net moment, has a gap that is 0.11 eV wider."]}, "run_times": {"this_property": ["Drawing of randomly displaced supercells: 2 s on 4 vCPUs (AMD EPYC).", "r²SCAN single point, 122 runs (spin-polarised): from 18 s (36 atoms, 9 k-points) to 4.5 min (60 atoms, 18 k-points) on 16 vCPUs, summing to 3.2 h.", "PBEsol+U single point, 5 runs (12 atoms, spin-polarised): from 14 s (36 k-points, light settings) to 97 s (240 k-points) on 4 vCPUs (Intel Xeon), summing to 2.8 min.", "PBEsol+U single point (12 atoms, 288 k-points, spin-polarised): 8 s on 16 vCPUs (AMD EPYC).", "PBEsol+U search for the lowest filling of the orbitals, 2 runs (12 atoms, 18 k-points, spin-polarised, light settings): 9 to 91 s each on 4 vCPUs (Intel Xeon).", "PBEsol+U relaxation (12 atoms, 135 k-points, spin-polarised, 5 steps): 80 s on 16 vCPUs (Intel Xeon).", "PBEsol+U single point with band energies, 2 runs (12 atoms, 240 k-points, spin-polarised): 8 s (bands at 25 k-points) and 38 s (bands at 244 k-points) on 16 vCPUs.", "PBEsol+U DFPT permittivity and Born charges with their ground state (12 atoms, 240 k-points, 288-point k-mesh for the field's response in a reduced basis, 576-point k-mesh for the sum of the electric susceptibility, spin-polarised): 2.8 min on 16 vCPUs (AMD EPYC).", "phono3py and FourPhonon, phonon Boltzmann transport with three-phonon scattering and randomly sampled four-phonon processes, after a fit of force constants to given forces (12 atoms, 810 three-phonon q-points): 6.6 min on 16 vCPUs (AMD EPYC).", "Together these used 55 vCPU-hours."]}}